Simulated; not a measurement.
{"formula": "YPd4In", "space_group": "F-43m", "property": "Bader charges", "method": {"name": "r²SCAN, with Bader's analysis of the density", "program": "our DFT code", "known_error": "In our tests on over 100 crystals, our DFT code's and VASP's mean charges of an element differed by 0.01 e in the median, and by about 0.3 e at most, in perchlorates, where our DFT code's match a calculation with all the electrons."}, "notes": ["A Bader charge is not an oxidation state: in a salt it's usually smaller, and in an alloy it also counts how the atoms share the space.", "Our own script averages the atoms' charges, and gives any maximum of the density on a bond between two like atoms of a non-metal or metalloid to those atoms.", "Electrons between the atoms, as in an electride, count as an atom's unless the density has a maximum there."], "values": {"mean_charges_e": {"Y": 1.76, "Pd": -0.53, "In": 0.37}, "mean_basin_volumes_Å3": {"Y": 14.9, "Pd": 18.2, "In": 20.0}}, "structure": {"cell": {"a": 7.55}, "sites": [["Y", "4a", 0, 0, 0], ["Pd", "16e", 0.6245, 0.6245, 0.6245], ["In", "4c", 0.25, 0.25, 0.25]], "relaxed_in": "r²SCAN", "starting_structure": "a calculated one from the Alexandria database"}, "ground_state": {"method": "r²SCAN", "program": "our DFT code", "energy_above_hull_meV_per_atom": 96, "magnetic_order": "none"}, "run_times": {"this_property": ["Our DFT code, r²SCAN single point with Bader charges (6 atoms, 9×9×9 k-mesh): 17 s on 4 vCPUs (Intel Xeon)."]}}